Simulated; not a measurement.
{"formula": "Cr2MnSi", "space_group": "Immm", "property": "Bader charges", "method": {"name": "r²SCAN, with Bader's analysis of the density", "program": "our DFT code", "known_error": "In our tests on over 100 crystals, our DFT code's and VASP's mean charges of an element differed by 0.01 e in the median, and by about 0.3 e at most, in perchlorates, where our DFT code's match a calculation with all the electrons."}, "notes": ["A Bader charge is not an oxidation state: in a salt it's usually smaller, and in an alloy it also counts how the atoms share the space.", "Our own script averages the atoms' charges, and gives any maximum of the density on a bond between two like atoms of a non-metal or metalloid to those atoms.", "Electrons between the atoms, as in an electride, count as an atom's unless the density has a maximum there.", "The remaining notes are on the crystal's structure and ground state.", "r²SCAN puts the magnetic metals Cr, Fe and Co too low in energy beside many of their compounds, so one that has been made can seem unstable, most of all where that element is among its competing phases.", "r²SCAN can give a metal moments that are too large, or that the real one lacks, and can choose the wrong order."], "values": {"mean_charges_e": {"Cr": 0.34, "Mn": -0.24, "Si": -0.44}, "mean_basin_volumes_Å3": {"Cr": 10.3, "Mn": 11.4, "Si": 13.1}}, "structure": {"cell": {"a": 2.905, "b": 3.843, "c": 8.078}, "sites": [["Cr", "4i", 0, 0, 0.2465], ["Mn", "2b", 0, 0.5, 0.5], ["Si", "2d", 0.5, 0, 0.5]], "relaxed_in": "r²SCAN", "starting_structure": "a calculated one from the Alexandria database"}, "ground_state": {"method": "r²SCAN", "program": "our DFT code", "energy_above_hull_meV_per_atom": 121, "magnetic_order": "antiferromagnetic"}, "run_times": {"this_property": ["Our DFT code, r²SCAN single point with Bader charges (8 atoms, 980 k-points, spin-polarised): 34 s on 16 vCPUs (AMD EPYC)."]}}